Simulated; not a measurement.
{"formula": "C20H16Br2Fe2", "space_group": "P2_1/c", "property": "electric field gradients and quadrupole couplings", "method": {"name": "r²SCAN+rVV10", "program": "dft", "known_error": "In our tests on 74 crystals, 83 quadrupole couplings of various elements lay typically 10% from the measured ones, and within 25% four times in five, though small ones can be far off."}, "notes": ["The gradients are for atoms at rest. Vzz is the tensor's principal value of largest size. A coupling is the size of eQVzz/h, for the isotope's tabulated quadrupole moment Q (Stone, IAEA, INDC(NDS)-0833, 2021). A site's number counts its element's sites in the structure's order.", "Our tests had no ²H. Where water or a CH₃, NH₃ or NH₄ group turns, a measured coupling is an average, and can be far smaller.", "The remaining notes are on the crystal's structure and ground state.", "In a crystal of molecules, the gap in r²SCAN+rVV10 was typically 35 to 45% narrower than by G₀W₀ in our tests."], "values": {"sites": {"Fe": {"Vzz_1e21_V_per_m2": 11.8, "asymmetry": 0.02}, "C1": {"Vzz_1e21_V_per_m2": 1.81, "asymmetry": 0.08}, "C2": {"Vzz_1e21_V_per_m2": 1.81, "asymmetry": 0.24}, "C3": {"Vzz_1e21_V_per_m2": 1.77, "asymmetry": 0.38}, "C4": {"Vzz_1e21_V_per_m2": 1.84, "asymmetry": 0.36}, "C5": {"Vzz_1e21_V_per_m2": 1.94, "asymmetry": 0.33}, "C6": {"Vzz_1e21_V_per_m2": 1.68, "asymmetry": 0.3}, "C7": {"Vzz_1e21_V_per_m2": 1.59, "asymmetry": 0.61}, "C8": {"Vzz_1e21_V_per_m2": 1.93, "asymmetry": 0.43}, "C9": {"Vzz_1e21_V_per_m2": 3.01, "asymmetry": 0.54}, "C10": {"Vzz_1e21_V_per_m2": 1.45, "asymmetry": 0.65}, "H1": {"Vzz_1e21_V_per_m2": 2.96, "asymmetry": 0.06, "isotope": "2H", "quadrupole_coupling_size_MHz": 0.205, "highest_NQR_line_MHz": 0.156}, "H2": {"Vzz_1e21_V_per_m2": 2.96, "asymmetry": 0.06, "isotope": "2H", "quadrupole_coupling_size_MHz": 0.204, "highest_NQR_line_MHz": 0.156}, "H3": {"Vzz_1e21_V_per_m2": 2.95, "asymmetry": 0.07, "isotope": "2H", "quadrupole_coupling_size_MHz": 0.204, "highest_NQR_line_MHz": 0.156}, "H4": {"Vzz_1e21_V_per_m2": 2.97, "asymmetry": 0.07, "isotope": "2H", "quadrupole_coupling_size_MHz": 0.205, "highest_NQR_line_MHz": 0.158}, "H5": {"Vzz_1e21_V_per_m2": 2.92, "asymmetry": 0.06, "isotope": "2H", "quadrupole_coupling_size_MHz": 0.202, "highest_NQR_line_MHz": 0.154}, "H6": {"Vzz_1e21_V_per_m2": 2.94, "asymmetry": 0.05, "isotope": "2H", "quadrupole_coupling_size_MHz": 0.203, "highest_NQR_line_MHz": 0.155}, "H7": {"Vzz_1e21_V_per_m2": 2.94, "asymmetry": 0.07, "isotope": "2H", "quadrupole_coupling_size_MHz": 0.203, "highest_NQR_line_MHz": 0.156}, "H8": {"Vzz_1e21_V_per_m2": 2.98, "asymmetry": 0.06, "isotope": "2H", "quadrupole_coupling_size_MHz": 0.206, "highest_NQR_line_MHz": 0.158}, "Br": {"Vzz_1e21_V_per_m2": 75.2, "asymmetry": 0.03, "Vzz_axis": "towards a neighbouring C", "isotope": "79Br", "quadrupole_coupling_size_MHz": 562, "highest_NQR_line_MHz": 281}}}, "structure": {"cell": {"a": 8.666, "b": 10.392, "c": 11.757, "beta": 128.76}, "sites": [["Fe", "4e", 0.1754, 0.1655, 0.4601], ["C", "4e", 0.0165, 0.0139, 0.4478], ["C", "4e", 0.0168, 0.6003, 0.2482], ["C", "4e", 0.1039, 0.5948, 0.1781], ["C", "4e", 0.1507, 0.148, -0.0019], ["C", "4e", 0.1586, 0.0234, 0.334], ["C", "4e", 0.1795, 0.5295, 0.955], ["C", "4e", 0.2358, 0.2245, 0.1255], ["C", "4e", 0.2739, 0.1576, 0.9564], ["C", "4e", 0.4105, 0.2189, 0.6606], ["C", "4e", 0.4357, 0.241, 0.0568], ["H", "4e", 0.0129, 0.0958, 0.9398], ["H", "4e", 0.0738, 0.6548, 0.3456], ["H", "4e", 0.179, 0.2407, 0.1839], ["H", "4e", 0.2361, 0.6445, 0.2122], ["H", "4e", 0.2606, 0.0105, 0.3112], ["H", "4e", 0.2475, 0.1109, 0.8636], ["H", "4e", 0.3012, 0.5881, 0.041], ["H", "4e", 0.4461, 0.7307, 0.9452], ["Br", "4e", 0.4186, 0.6097, 0.6771]], "relaxed_in": "r²SCAN+rVV10", "starting_structure": "a measured one from the Crystallography Open Database"}, "ground_state": {"method": "r²SCAN+rVV10", "program": "dft", "energy_above_hull_meV_per_atom": 239, "magnetic_order": "none"}, "notes_on_the_results": {"notes": ["Among the atoms of Br, Vzz lies along 2 different directions.", "By Löwdin's projections, Br's p orbital along the axis of Vzz holds 1.19 electrons, and the two across it 1.94 each on average. These counts move charge from anions to cations, so they compare only between sites with like neighbours, and to about 0.03 electron. In our tests such counts followed large changes of a gradient, but not always those of about 10%."]}, "run_times": {"this_property": ["r²SCAN+rVV10 single point with electric field gradients (80 atoms, 48 k-points): 49 s on 16 vCPUs (Intel Xeon).", "r²SCAN+rVV10 single point (80 atoms, 48 k-points): 64 s on 16 vCPUs (Intel Xeon).", "Together these used 30 vCPU-minutes."]}}